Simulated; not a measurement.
{"material": "Mg on GaN(10-10)", "family": "contacts to nitride semiconductors", "design": {"semiconductor": "GaN", "face": "(10-10)", "contact": "Mg"}, "name": "Mg on GaN(10-10)", "semiconductor": "GaN", "semiconductor_face": "(10-10)", "contact": "Mg", "contact_structure": "hcp", "contact_space_group": "P6_3/mmc", "spin": "none, so any magnetic order is left out", "terminating_element": null, "segregated_element": null, "method": "Periodic cells of alternating semiconductor and contact, each with two interfaces and its own orientation of the contact, which takes the strain. The learned potential PET-MAD chose each cell's endings and arrangement. Our DFT code then relaxed all but the semiconductor's middle in r²SCAN (PAW, 480 eV). A barrier joins r²SCAN's Fermi level to the bulk's HSE06 band edges through the electrostatic potential in that middle, with spin–orbit coupling in the valence edge. It and the interface energy are means of the cell's two interfaces. The interface energy is against the bulk semiconductor and the strained contact, whose strain energy is the learned potential's, at the chemical potentials given, which are in the middle of any range that is left free, and against the pure element for any added atoms. That with no reservoir has each cell at the potentials that favour it least, of those that the two crystals allow. A relaxation has settled once its forces are under 0.12 eV/Å and the next step promises under 0.03 eV, or once they are under 0.35 eV/Å and two steps have gained under 0.03 eV.", "check_against_measurements": {"summary": "This method failed its comparison with measurements on such contacts. Against published electron barriers of 13 contacts on GaN and AlN, it was 1.16 eV off (root mean square), though studies of n-type and p-type layers differ by more than that among themselves. Within one study, the difference between two contacts was 1.00 eV off, which is worse than the 0.42 eV of predicting none. AlGaN₂, BN, most compounds and interface energies are unchecked. That comparison came before the search was made to favour stoichiometric faces, and a rerun of most of its cases was still worse than predicting none. The calculated gaps of GaN and AlN are 3.15 and 5.61 eV, against a measured 3.43 (Liu et al., MRS Proceedings) and 6.02 (Physical Review B 82, 075208, 2010). So these values are this method's, and aren't known to be a real contact's.", "properties": {}}, "notes": ["every interface is clean and at 0 K; the search lets the outer 3 to 4 Å of each crystal mix, which for a reactive metal can take up most or all of the contact, as that may be only 11 Å thick", "the search is short and can miss the lowest arrangement, and the barriers have no image lowering or band bending", "the k-mesh is shifted to leave out the zone's centre, so states at a band's very edge aren't sampled; a negative barrier means that the Fermi level lies in the band, and its size is rough", "VASP supplied the band edges' small steps from the k-mesh to the true extrema, and the spin–orbit shift", "in choosing the cells, any more or less N than a stoichiometric face has was priced at whichever end of the semiconductor's range of chemical potentials favours it least"], "caution": "Some of these results are doubtful; see the notes after them.", "electron_barrier_eV": 1.86, "hole_barrier_eV": 1.3, "hse06_band_gap_eV": 3.15, "interface_energy_J_per_m2": -0.05, "interface_energy_with_no_reservoir_J_per_m2": 0.27, "values_are": "means over the cells", "cells_without_a_result": 0, "barrier_standard_error_eV": 0.25, "barrier_standard_error_is": "from the difference between a cell's two interfaces", "chemical_potentials_against_the_elements_eV": {"Ga": -0.65, "N": -0.65, "Mg": 0.0}, "cells": [{"contact_face": "(0001)", "contact_strains_percent": [0.2, -5.8], "area_angstrom2": 33.1, "formula": "Ga32Mg24N34", "electron_barrier_eV": 2.32, "hole_barrier_eV": 0.84, "interface_energy_J_per_m2": -0.13, "k_mesh": [6, 6, 1], "largest_force_eV_per_angstrom": 0.056, "relaxation_settled": true, "thickest_mixed_layer_angstrom": 3.1, "contact_atoms": 24, "contact_atoms_over_3.6_angstrom_from_the_semiconductors": 12, "structure_from_the_learned_potential": {"lattice_angstrom": [[3.188, 5.194, 0.0], [-3.188, 5.194, 0.0], [1.619, 0.382, 38.758]], "species": ["Mg", "Mg", "Mg", "Mg", "Mg", "Mg", "N", "N", "Mg", "Mg", "Ga", "N", "Ga", "N", "N", "N", "Ga", "Ga", "Ga", "Ga", "N", "N", "N", "N", "Ga", "Ga", "Ga", "N", "Ga", "N", "Ga", "N", "Ga", "N", "Ga", "N", "Ga", "N", "Ga", "N", "Ga", "N", "Ga", "N", "Ga", "N", "Ga", "N", "Ga", "N", "Ga", "N", "Ga", "N", "Ga", "N", "Ga", "N", "N", "N", "Ga", "Ga", "N", "N", "Ga", "Ga", "N", "N", "Ga", "Ga", "Mg", "Mg", "N", "N", "Mg", "Mg", "Ga", "Ga", "Mg", "Mg", "Mg", "Mg", "Mg", "Mg", "Mg", "Mg", "Mg", "Mg", "Mg", "Mg"], "cartesian_positions_angstrom": [[1.58, 5.356, -15.925], [-1.608, 5.341, -15.863], [-0.048, 7.944, -14.944], [0.017, 2.748, -14.949], [0.106, 5.271, -13.036], [3.073, 5.274, -13.034], [-1.599, 5.282, -12.017], [1.588, 6.076, -12.002], [-1.596, 7.369, -11.917], [-1.601, 2.922, -11.922], [1.593, 5.262, -10.223], [1.593, 3.258, -10.196], [-1.595, 5.116, -10.059], [-1.595, 3.229, -9.942], [-0.003, 0.644, -9.209], [-0.001, 5.837, -9.209], [0.022, 2.6, -9.18], [-0.023, 7.794, -9.179], [-0.009, 10.388, -7.37], [0.008, 5.194, -7.37], [0.021, 3.238, -7.331], [-0.022, 8.432, -7.331], [-1.595, 5.826, -6.442], [1.593, 5.843, -6.439], [1.594, 7.8, -6.448], [-1.594, 7.784, -6.418], [1.594, 5.199, -4.605], [1.594, 3.241, -4.583], [-1.594, 5.192, -4.605], [-1.594, 3.236, -4.597], [0.0, 2.599, -3.682], [0.0, 0.642, -3.682], [0.0, 7.792, -3.682], [0.0, 5.836, -3.682], [0.0, 0.002, -1.841], [0.0, 8.433, -1.841], [0.0, 5.196, -1.841], [0.0, 3.239, -1.841], [1.594, 2.599, -0.92], [-1.594, 5.836, -0.92], [-1.594, 2.599, -0.92], [1.594, 5.836, -0.92], [-1.594, 5.196, 0.92], [-1.594, 3.239, 0.92], [1.594, 5.196, 0.92], [1.594, 3.239, 0.92], [0.0, 7.792, 1.841], [0.0, 5.836, 1.841], [0.0, 2.599, 1.841], [0.0, 0.642, 1.841], [0.0, 5.196, 3.682], [0.0, 3.239, 3.682], [0.0, 0.002, 3.682], [0.0, 8.433, 3.682], [-1.593, 2.603, 4.602], [1.594, 5.838, 4.602], [1.594, 2.603, 4.602], [-1.595, 5.838, 4.602], [1.594, 3.244, 6.418], [-1.593, 3.244, 6.418], [-1.594, 5.197, 6.448], [1.595, 5.197, 6.448], [0.0, 5.854, 7.377], [0.0, 0.66, 7.38], [0.001, 7.822, 7.377], [0.001, 2.628, 7.382], [-0.0, 8.447, 9.158], [-0.0, 3.255, 9.166], [0.002, 5.133, 9.176], [0.002, 10.321, 9.179], [-1.59, 7.774, 10.108], [1.59, 7.774, 10.108], [-1.594, 5.697, 10.364], [1.594, 5.696, 10.365], [-0.0, 5.446, 11.762], [0.0, 0.317, 11.76], [-1.7, 3.103, 13.139], [1.718, 3.1, 13.14], [1.602, 5.728, 14.573], [-1.587, 5.727, 14.573], [0.007, 3.134, 15.455], [0.007, 8.325, 15.562], [0.011, 10.934, 17.347], [-1.587, 8.324, 18.273], [1.605, 8.324, 18.273], [0.011, 5.713, 17.348], [1.603, 5.729, 20.108], [0.01, 3.143, 21.041], [0.011, 8.322, 21.038], [-1.581, 5.73, 20.108]]}, "structure_relaxed_in_r2scan": {"lattice_angstrom": [[3.188, 5.194, 0.0], [-3.188, 5.194, 0.0], [1.615, 0.338, 38.9]], "species": ["Mg", "Mg", "Mg", "Mg", "Mg", "Mg", "N", "N", "Mg", "Mg", "Ga", "N", "Ga", "N", "N", "N", "Ga", "Ga", "Ga", "Ga", "N", "N", "N", "N", "Ga", "Ga", "Ga", "N", "Ga", "N", "Ga", "N", "Ga", "N", "Ga", "N", "Ga", "N", "Ga", "N", "Ga", "N", "Ga", "N", "Ga", "N", "Ga", "N", "Ga", "N", "Ga", "N", "Ga", "N", "Ga", "N", "Ga", "N", "N", "N", "Ga", "Ga", "N", "N", "Ga", "Ga", "N", "N", "Ga", "Ga", "Mg", "Mg", "N", "N", "Mg", "Mg", "Ga", "Ga", "Mg", "Mg", "Mg", "Mg", "Mg", "Mg", "Mg", "Mg", "Mg", "Mg", "Mg", "Mg"], "cartesian_positions_angstrom": [[1.584, 5.372, -15.985], [-1.604, 5.351, -15.936], [-0.053, 7.953, -14.998], [0.03, 2.758, -15.0], [0.114, 5.278, -13.044], [3.069, 5.278, -13.044], [-1.597, 5.227, -12.02], [1.592, 6.097, -12.001], [-1.597, 7.319, -11.863], [-1.598, 2.944, -11.898], [1.593, 5.262, -10.209], [1.593, 3.261, -10.191], [-1.595, 5.095, -10.033], [-1.595, 3.212, -9.931], [0.002, 0.643, -9.211], [-0.003, 5.837, -9.211], [0.026, 2.598, -9.166], [-0.028, 7.792, -9.166], [-0.01, 10.387, -7.362], [0.009, 5.193, -7.362], [0.021, 3.24, -7.328], [-0.022, 8.434, -7.328], [-1.595, 5.828, -6.444], [1.594, 5.844, -6.441], [1.594, 7.8, -6.443], [-1.595, 7.785, -6.41], [1.594, 5.198, -4.601], [1.594, 3.243, -4.582], [-1.594, 5.192, -4.601], [-1.594, 3.238, -4.598], [0.0, 2.599, -3.682], [0.0, 0.642, -3.682], [0.0, 7.792, -3.682], [0.0, 5.836, -3.682], [0.0, 0.002, -1.841], [0.0, 8.433, -1.841], [0.0, 5.196, -1.841], [0.0, 3.239, -1.841], [1.594, 2.599, -0.92], [-1.594, 5.836, -0.92], [-1.594, 2.599, -0.92], [1.594, 5.836, -0.92], [-1.594, 5.196, 0.92], [-1.594, 3.239, 0.92], [1.594, 5.196, 0.92], [1.594, 3.239, 0.92], [0.0, 7.792, 1.841], [0.0, 5.836, 1.841], [0.0, 2.599, 1.841], [0.0, 0.642, 1.841], [0.0, 5.196, 3.682], [0.0, 3.239, 3.682], [0.0, 0.002, 3.682], [0.0, 8.433, 3.682], [-1.594, 2.602, 4.595], [1.594, 5.839, 4.604], [1.594, 2.602, 4.595], [-1.594, 5.839, 4.604], [1.594, 3.244, 6.417], [-1.594, 3.244, 6.417], [-1.594, 5.193, 6.439], [1.594, 5.193, 6.439], [0.0, 5.85, 7.375], [0.0, 0.656, 7.375], [0.0, 7.815, 7.362], [0.0, 2.621, 7.361], [0.0, 8.441, 9.154], [0.0, 3.247, 9.153], [0.0, 5.119, 9.162], [0.0, 10.313, 9.162], [-1.594, 7.744, 10.057], [1.595, 7.744, 10.057], [-1.594, 5.686, 10.366], [1.594, 5.686, 10.366], [0.001, 5.464, 11.739], [0.001, 0.267, 11.739], [-1.578, 3.104, 13.141], [1.598, 3.105, 13.141], [1.602, 5.732, 14.609], [-1.587, 5.732, 14.609], [0.009, 3.133, 15.572], [0.009, 8.326, 15.572], [0.009, 10.925, 17.421], [-1.585, 8.327, 18.33], [1.604, 8.327, 18.33], [0.009, 5.729, 17.42], [1.604, 5.719, 20.159], [0.009, 3.123, 21.113], [0.01, 8.308, 21.118], [-1.585, 5.72, 20.159]]}}, {"contact_face": "(10-10)", "contact_strains_percent": [0.8, 0.2], "area_angstrom2": 33.1, "formula": "Ga31Mg19N34", "electron_barrier_eV": 1.65, "hole_barrier_eV": 1.5, "interface_energy_J_per_m2": -0.11, "rough_electron_barriers_at_the_semiconductors_upper_and_lower_faces_from_the_field_in_its_middle_eV": [1.39, 1.91], "k_mesh": [6, 6, 1], "largest_force_eV_per_angstrom": 0.025, "relaxation_settled": true, "thickest_mixed_layer_angstrom": 3.3, "contact_atoms": 19, "contact_atoms_over_3.6_angstrom_from_the_semiconductors": 8, "structure_from_the_learned_potential": {"lattice_angstrom": [[3.188, 5.194, 0.0], [-3.188, 5.194, 0.0], [0.879, -2.455, 34.882]], "species": ["Mg", "Mg", "N", "N", "Mg", "Mg", "N", "N", "Ga", "Mg", "N", "Ga", "Ga", "N", "Ga", "Ga", "N", "N", "N", "Ga", "N", "Ga", "Ga", "N", "Ga", "N", "Ga", "N", "Ga", "N", "Ga", "N", "Ga", "N", "Ga", "N", "Ga", "N", "Ga", "N", "Ga", "N", "Ga", "N", "Ga", "N", "Ga", "N", "Ga", "N", "Ga", "N", "Ga", "N", "Ga", "Ga", "N", "N", "N", "N", "Ga", "Ga", "Ga", "Ga", "N", "N", "N", "N", "Ga", "Ga", "Mg", "Mg", "Mg", "Mg", "Mg", "Mg", "Mg", "Mg", "Mg", "Mg", "Mg", "Mg", "Mg", "Mg"], "cartesian_positions_angstrom": [[-2.522, 5.119, -13.567], [0.823, 5.685, -13.415], [0.782, 7.928, -13.384], [2.414, 5.407, -12.066], [-0.823, 2.299, -11.921], [-0.292, 8.54, -11.704], [-1.669, 3.158, -10.287], [1.585, 3.156, -10.154], [1.659, 5.137, -10.088], [-1.63, 5.18, -10.052], [0.075, 5.802, -9.234], [-0.039, 2.603, -9.207], [0.023, 7.719, -9.163], [-0.058, 0.679, -9.131], [0.018, 5.195, -7.376], [-0.009, 10.398, -7.346], [-0.011, 3.245, -7.367], [0.004, 8.427, -7.357], [-1.584, 5.833, -6.447], [-1.6, 7.79, -6.448], [1.589, 5.833, -6.413], [1.596, 7.79, -6.432], [1.592, 5.191, -4.592], [1.593, 3.234, -4.603], [-1.591, 5.199, -4.605], [-1.594, 3.242, -4.596], [0.0, 2.599, -3.682], [0.0, 0.642, -3.682], [0.0, 7.792, -3.682], [0.0, 5.836, -3.682], [0.0, 0.002, -1.841], [0.0, 8.433, -1.841], [0.0, 5.196, -1.841], [0.0, 3.239, -1.841], [1.594, 2.599, -0.92], [-1.594, 5.836, -0.92], [-1.594, 2.599, -0.92], [1.594, 5.836, -0.92], [-1.594, 5.196, 0.92], [-1.594, 3.239, 0.92], [1.594, 5.196, 0.92], [1.594, 3.239, 0.92], [0.0, 7.792, 1.841], [0.0, 5.836, 1.841], [0.0, 2.599, 1.841], [0.0, 0.642, 1.841], [0.0, 5.196, 3.682], [0.0, 3.239, 3.682], [0.0, 0.002, 3.682], [0.0, 8.433, 3.682], [-1.594, 2.599, 4.597], [1.594, 5.837, 4.595], [1.595, 2.6, 4.597], [-1.595, 5.837, 4.595], [-1.594, 5.201, 6.429], [1.594, 5.201, 6.429], [-1.593, 3.243, 6.445], [1.595, 3.243, 6.445], [-0.0, 5.839, 7.339], [-0.0, 0.645, 7.339], [0.002, 7.792, 7.354], [0.002, 2.598, 7.354], [-0.0, 5.214, 9.181], [0.0, 10.408, 9.181], [0.002, 3.259, 9.215], [0.002, 8.453, 9.215], [-1.595, 5.862, 10.05], [1.594, 5.863, 10.048], [-1.592, 7.795, 10.13], [1.596, 7.795, 10.13], [-1.606, 5.379, 12.002], [1.583, 5.38, 11.999], [-0.018, 8.067, 12.858], [-0.018, 2.873, 12.86], [-0.01, 0.308, 14.672], [-0.006, 5.497, 14.674], [-1.611, 2.916, 15.62], [1.592, 2.907, 15.62], [1.574, 5.512, 17.415], [-1.603, 5.509, 17.441], [-0.008, 8.082, 18.447], [-0.004, 2.937, 18.387], [-0.025, 5.391, 20.249], [-0.032, 0.427, 20.078]]}, "structure_relaxed_in_r2scan": {"lattice_angstrom": [[3.188, 5.194, 0.0], [-3.188, 5.194, 0.0], [0.86, -2.458, 34.916]], "species": ["Mg", "Mg", "N", "N", "Mg", "Mg", "N", "N", "Ga", "Mg", "N", "Ga", "Ga", "N", "Ga", "Ga", "N", "N", "N", "Ga", "N", "Ga", "Ga", "N", "Ga", "N", "Ga", "N", "Ga", "N", "Ga", "N", "Ga", "N", "Ga", "N", "Ga", "N", "Ga", "N", "Ga", "N", "Ga", "N", "Ga", "N", "Ga", "N", "Ga", "N", "Ga", "N", "Ga", "N", "Ga", "Ga", "N", "N", "N", "N", "Ga", "Ga", "Ga", "Ga", "N", "N", "N", "N", "Ga", "Ga", "Mg", "Mg", "Mg", "Mg", "Mg", "Mg", "Mg", "Mg", "Mg", "Mg", "Mg", "Mg", "Mg", "Mg"], "cartesian_positions_angstrom": [[-2.556, 5.095, -13.574], [0.846, 5.7, -13.457], [0.776, 7.938, -13.37], [2.382, 5.396, -12.059], [-0.844, 2.282, -11.906], [-0.3, 8.541, -11.698], [-1.669, 3.163, -10.283], [1.587, 3.152, -10.145], [1.661, 5.133, -10.094], [-1.625, 5.178, -10.029], [0.083, 5.805, -9.234], [-0.037, 2.602, -9.203], [0.021, 7.721, -9.159], [-0.056, 0.679, -9.128], [0.021, 5.195, -7.374], [-0.01, 10.399, -7.344], [-0.01, 3.247, -7.362], [0.006, 8.43, -7.351], [-1.582, 5.836, -6.447], [-1.599, 7.79, -6.448], [1.59, 5.836, -6.412], [1.597, 7.79, -6.429], [1.592, 5.191, -4.592], [1.593, 3.235, -4.602], [-1.591, 5.199, -4.606], [-1.594, 3.244, -4.593], [0.0, 2.599, -3.682], [0.0, 0.642, -3.682], [0.0, 7.792, -3.682], [0.0, 5.836, -3.682], [0.0, 0.002, -1.841], [0.0, 8.433, -1.841], [0.0, 5.196, -1.841], [0.0, 3.239, -1.841], [1.594, 2.599, -0.92], [-1.594, 5.836, -0.92], [-1.594, 2.599, -0.92], [1.594, 5.836, -0.92], [-1.594, 5.196, 0.92], [-1.594, 3.239, 0.92], [1.594, 5.196, 0.92], [1.594, 3.239, 0.92], [0.0, 7.792, 1.841], [0.0, 5.836, 1.841], [0.0, 2.599, 1.841], [0.0, 0.642, 1.841], [0.0, 5.196, 3.682], [0.0, 3.239, 3.682], [0.0, 0.002, 3.682], [0.0, 8.433, 3.682], [-1.594, 2.599, 4.597], [1.594, 5.839, 4.592], [1.594, 2.599, 4.597], [-1.594, 5.839, 4.592], [-1.594, 5.201, 6.426], [1.594, 5.201, 6.426], [-1.594, 3.244, 6.444], [1.594, 3.244, 6.444], [-0.0, 5.844, 7.328], [-0.0, 0.65, 7.328], [0.0, 7.793, 7.354], [-0.0, 2.599, 7.354], [-0.0, 5.221, 9.172], [-0.001, 10.415, 9.171], [-0.0, 3.262, 9.212], [0.001, 8.456, 9.212], [-1.595, 5.863, 10.045], [1.594, 5.859, 10.046], [-1.594, 7.795, 10.13], [1.594, 7.792, 10.134], [-1.6, 5.364, 11.99], [1.587, 5.365, 11.99], [-0.009, 8.044, 12.849], [-0.009, 2.851, 12.846], [-0.001, 0.29, 14.668], [-0.012, 5.484, 14.666], [-1.618, 2.917, 15.643], [1.599, 2.877, 15.64], [1.584, 5.504, 17.433], [-1.603, 5.498, 17.452], [-0.014, 8.087, 18.454], [-0.007, 2.927, 18.413], [-0.02, 5.399, 20.267], [-0.031, 0.424, 20.132]]}}, {"contact_face": "(10-10)", "contact_strains_percent": [6.3, -4.9], "area_angstrom2": 33.1, "formula": "Ga31Mg19N32", "electron_barrier_eV": 1.6, "hole_barrier_eV": 1.56, "interface_energy_J_per_m2": 0.09, "rough_electron_barriers_at_the_semiconductors_upper_and_lower_faces_from_the_field_in_its_middle_eV": [2.3, 0.9], "k_mesh": [6, 6, 1], "largest_force_eV_per_angstrom": 0.038, "relaxation_settled": true, "thickest_mixed_layer_angstrom": 3.6, "contact_atoms": 19, "contact_atoms_over_3.6_angstrom_from_the_semiconductors": 4, "structure_from_the_learned_potential": {"lattice_angstrom": [[3.188, 5.194, 0.0], [-3.188, 5.194, 0.0], [-1.387, -0.077, 34.674]], "species": ["Mg", "Mg", "Ga", "Mg", "Mg", "N", "N", "Mg", "Ga", "N", "N", "Ga", "Ga", "Ga", "Ga", "N", "N", "N", "N", "Ga", "Ga", "Ga", "N", "Ga", "N", "Ga", "N", "Ga", "N", "Ga", "N", "Ga", "N", "Ga", "N", "Ga", "N", "Ga", "N", "Ga", "N", "Ga", "N", "Ga", "N", "Ga", "N", "Ga", "N", "Ga", "N", "Ga", "N", "Ga", "N", "Ga", "N", "N", "Ga", "Ga", "N", "Mg", "N", "N", "Ga", "Ga", "Mg", "N", "N", "Mg", "Mg", "Ga", "Mg", "Mg", "Mg", "Mg", "Mg", "Mg", "Mg", "Mg", "Mg", "Mg"], "cartesian_positions_angstrom": [[0.447, 9.649, -14.169], [-0.98, 6.879, -14.153], [1.365, 5.603, -12.672], [-0.048, 3.007, -11.878], [0.001, 8.121, -11.672], [-1.584, 3.177, -10.326], [1.593, 3.121, -10.238], [-1.592, 5.217, -10.117], [1.576, 5.141, -10.111], [-0.071, 0.627, -9.204], [0.057, 5.829, -9.174], [-0.042, 2.548, -9.192], [0.047, 7.741, -9.13], [-0.012, 10.399, -7.364], [0.007, 5.189, -7.35], [-0.004, 3.229, -7.38], [0.006, 8.438, -7.354], [-1.597, 5.83, -6.447], [1.593, 5.83, -6.42], [-1.598, 7.783, -6.438], [1.599, 7.784, -6.423], [1.595, 5.192, -4.586], [1.593, 3.236, -4.608], [-1.595, 5.2, -4.596], [-1.593, 3.244, -4.601], [0.0, 2.599, -3.682], [0.0, 0.642, -3.682], [0.0, 7.792, -3.682], [0.0, 5.836, -3.682], [0.0, 0.002, -1.841], [0.0, 8.433, -1.841], [0.0, 5.196, -1.841], [0.0, 3.239, -1.841], [1.594, 2.599, -0.92], [-1.594, 5.836, -0.92], [-1.594, 2.599, -0.92], [1.594, 5.836, -0.92], [-1.594, 5.196, 0.92], [-1.594, 3.239, 0.92], [1.594, 5.196, 0.92], [1.594, 3.239, 0.92], [0.0, 7.792, 1.841], [0.0, 5.836, 1.841], [0.0, 2.599, 1.841], [0.0, 0.642, 1.841], [0.0, 5.196, 3.682], [0.0, 3.239, 3.682], [0.0, 0.002, 3.682], [0.0, 8.433, 3.682], [-1.592, 2.604, 4.608], [1.603, 5.842, 4.585], [1.594, 2.596, 4.597], [-1.604, 5.834, 4.591], [1.584, 5.203, 6.43], [1.585, 3.247, 6.418], [-1.584, 5.202, 6.445], [-1.58, 3.246, 6.448], [0.002, 5.888, 7.268], [-0.007, 7.808, 7.342], [0.014, 2.588, 7.381], [-0.005, 0.613, 7.412], [0.064, 5.171, 9.128], [-0.058, 8.411, 9.211], [0.076, 3.165, 9.204], [-0.043, 10.346, 9.266], [-1.603, 7.682, 10.06], [1.616, 7.786, 10.093], [-1.629, 5.713, 10.399], [1.674, 5.786, 10.486], [0.038, 5.513, 11.682], [0.017, 0.496, 11.899], [1.562, 3.037, 12.766], [-0.763, 4.207, 14.247], [0.624, 6.974, 14.265], [0.758, 1.66, 15.047], [2.338, 4.366, 15.048], [-0.051, 5.585, 16.989], [-1.647, 2.989, 16.957], [-0.046, 0.402, 17.826], [1.552, 2.993, 17.8], [-0.843, 4.226, 19.724], [0.724, 6.941, 19.764]]}, "structure_relaxed_in_r2scan": {"lattice_angstrom": [[3.188, 5.194, 0.0], [-3.188, 5.194, 0.0], [-1.404, -0.066, 34.689]], "species": ["Mg", "Mg", "Ga", "Mg", "Mg", "N", "N", "Mg", "Ga", "N", "N", "Ga", "Ga", "Ga", "Ga", "N", "N", "N", "N", "Ga", "Ga", "Ga", "N", "Ga", "N", "Ga", "N", "Ga", "N", "Ga", "N", "Ga", "N", "Ga", "N", "Ga", "N", "Ga", "N", "Ga", "N", "Ga", "N", "Ga", "N", "Ga", "N", "Ga", "N", "Ga", "N", "Ga", "N", "Ga", "N", "Ga", "N", "N", "Ga", "Ga", "N", "Mg", "N", "N", "Ga", "Ga", "Mg", "N", "N", "Mg", "Mg", "Ga", "Mg", "Mg", "Mg", "Mg", "Mg", "Mg", "Mg", "Mg", "Mg", "Mg"], "cartesian_positions_angstrom": [[0.44, 9.66, -14.178], [-0.964, 6.884, -14.149], [1.375, 5.613, -12.676], [-0.041, 3.032, -11.876], [0.005, 8.13, -11.677], [-1.583, 3.187, -10.324], [1.594, 3.12, -10.233], [-1.591, 5.214, -10.072], [1.573, 5.15, -10.137], [-0.081, 0.632, -9.2], [0.064, 5.836, -9.167], [-0.04, 2.552, -9.194], [0.044, 7.746, -9.136], [-0.018, 10.399, -7.366], [0.011, 5.19, -7.352], [-0.007, 3.232, -7.379], [0.006, 8.44, -7.356], [-1.598, 5.832, -6.454], [1.592, 5.833, -6.418], [-1.599, 7.784, -6.442], [1.598, 7.785, -6.424], [1.595, 5.193, -4.585], [1.593, 3.236, -4.613], [-1.595, 5.201, -4.598], [-1.593, 3.244, -4.605], [0.0, 2.599, -3.682], [0.0, 0.642, -3.682], [0.0, 7.792, -3.682], [0.0, 5.836, -3.682], [0.0, 0.002, -1.841], [0.0, 8.433, -1.841], [0.0, 5.196, -1.841], [0.0, 3.239, -1.841], [1.594, 2.599, -0.92], [-1.594, 5.836, -0.92], [-1.594, 2.599, -0.92], [1.594, 5.836, -0.92], [-1.594, 5.196, 0.92], [-1.594, 3.239, 0.92], [1.594, 5.196, 0.92], [1.594, 3.239, 0.92], [0.0, 7.792, 1.841], [0.0, 5.836, 1.841], [0.0, 2.599, 1.841], [0.0, 0.642, 1.841], [0.0, 5.196, 3.682], [0.0, 3.239, 3.682], [0.0, 0.002, 3.682], [0.0, 8.433, 3.682], [-1.592, 2.601, 4.61], [1.603, 5.841, 4.584], [1.593, 2.593, 4.598], [-1.604, 5.832, 4.59], [1.584, 5.199, 6.428], [1.585, 3.244, 6.418], [-1.584, 5.199, 6.444], [-1.579, 3.243, 6.453], [0.003, 5.88, 7.273], [-0.01, 7.798, 7.33], [0.018, 2.582, 7.375], [-0.005, 0.611, 7.409], [0.06, 5.158, 9.126], [-0.062, 8.403, 9.206], [0.08, 3.159, 9.203], [-0.042, 10.335, 9.255], [-1.601, 7.665, 10.045], [1.612, 7.755, 10.043], [-1.629, 5.705, 10.395], [1.672, 5.777, 10.486], [0.037, 5.495, 11.671], [0.024, 0.513, 11.883], [1.56, 3.036, 12.773], [-0.748, 4.224, 14.259], [0.621, 6.98, 14.254], [0.756, 1.675, 15.069], [2.329, 4.354, 15.07], [-0.049, 5.593, 17.009], [-1.645, 2.998, 16.968], [-0.047, 0.407, 17.828], [1.548, 2.997, 17.8], [-0.851, 4.253, 19.733], [0.708, 6.954, 19.77]]}}], "notes_on_the_results": {"notes": ["in cells 2 and 3 one or more of the contact's atoms have at least four N neighbours, as in their nitride, which the mixed layer's thickness can miss; the barrier is that of this reacted interface", "in cell 2 the two interfaces together hold much more N than the semiconductor's formula gives, as the search could add and remove atoms; a real contact with less N to draw on could have another barrier", "in all of its cells the two crystals have mixed, so the interface isn't abrupt: the barrier there is that of the mixed layer found, and not of the contact's own crystal and face, and the interface energy includes the heat of that reaction, as far as this thin cell and short search let it go", "the search could add or remove atoms at the chemical potentials given, as if from a reservoir, and the interface energy includes what that gained; had the two crystals been their only source, with pure elements left over, the same cells would give 0.27 J/m², or less if those elements reacted in turn", "in cell 1 the thin contact has sheared, changed its structure or lost its order, as most atoms in its middle have left its crystal's sites, and the interface energy includes what that gained"]}, "run_times": ["structure search with the learned potential PET-MAD, 3 runs (82 to 90 atoms): 386 to 554 s each on 16 vCPUs (AMD EPYC, Intel Xeon).", "r²SCAN relaxation in our DFT code, 3 runs (82 to 90 atoms): 90 to 161 s each on 16 vCPUs (AMD EPYC, Intel Xeon).", "r²SCAN single point in our DFT code (90 atoms): 354 s on 16 vCPUs (AMD EPYC).", "r²SCAN single point in our DFT code, 2 runs (82 to 84 atoms): 84 to 100 s each on 16 vCPUs (AMD EPYC)."]}